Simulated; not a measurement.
{"formula": "CoGa3", "space_group": "Cmcm", "property": "optical response and colour of a metal", "method": {"name": "r²SCAN", "program": "dft", "known_error": "In our tests on 21 metals, its reflectance near 633 nm missed the measured one by 4 percentage points in the median, but by 19 to 28 in copper, TiN and AuAl₂, and in an earlier test by 38 in VN."}, "notes": ["The spectrum is that of independent particles, without local fields or spin–orbit coupling. The free electrons' damping isn't calculated, but taken as 0.1 eV. The transitions between bands are smeared by 0.1 eV, and their lifetimes, which would smooth peaks and dips, are left out.", "A reflectance is a flat surface's at normal incidence, and the colour is that of its mirror reflection in daylight. They and ε are means over polarisations. The film is free-standing and has that mean ε, and the sunlight is AM1.5G. The sphere is far smaller than the wavelength, and a value for a range is a mean over photon energy.", "These are the figures of the magnetic order that is given, and can change much with that order. The plasma energy and colour can be far off if the moments are false.", "The lowest plasmon is taken as the first energy at which ε₁ rises through zero with an ε₂ under 2, or under 5 if that zero is sharp. The strongest peak of energy loss can lie far higher. Over 8 eV ε₁ often grazes zero, so the plasmon can be many eV wide, and another zero could have counted. Its energy hasn't been tested against measurement.", "The remaining notes are on the crystal's structure and ground state.", "r²SCAN puts the magnetic metals Cr, Fe and Co too low in energy beside many of their compounds, so one that has been made can seem unstable, most of all where that element is among its competing phases.", "r²SCAN can give a metal moments that are too large, or that the real one lacks, and can choose the wrong order."], "caution": "The crystal's structure or ground state is in some doubt; see the notes after the results.", "structure": {"cell": {"a": 3.099, "b": 8.891, "c": 8.277}, "sites": [["Co", "4c", 0, 0.2342, 0.25], ["Ga", "4c", 0, 0.9521, 0.25], ["Ga", "8f", 0, 0.3621, 0.5431]], "relaxed_in": "r²SCAN", "starting_structure": "a calculated one from the Alexandria database"}, "values": {"unscreened_plasma_energy_of_free_electrons_eV": 2.64, "least_unscreened_plasma_energy_over_polarisations_eV": 2.11, "polarisation_of_plasmon_and_onset": "along c", "lowest_plasmon_eV": 15.24, "interband_onset_eV": null, "reflectance_percent": {"450 nm": 58, "550 nm": 57, "633 nm": 60, "650 nm": 60}, "permittivity_at_633_nm": {"ε1": 16, "ε2": 40}, "interband_ε2": {"0.5 eV": 23, "0.75 eV": 40, "1 eV": 33, "1.25 eV": 34, "1.5 eV": 28, "2 eV": 39, "3 eV": 34, "5 eV": 10}, "colour_CIELAB": {"L*": 81, "a*": 2, "b*": -1, "C*": 2}, "sunlight_absorbed_by_an_opaque_piece_percent": 42, "daylight_through_a_10_nm_film_percent": 12, "width_of_hyperbolic_range_eV": 0.0, "absorption_of_a_small_sphere_in_water_um2_per_um3": {"400 to 700 nm": 6.7, "700 to 1350 nm": 2.7}, "mean_interband_ε2_from_800_to_2500_nm": 33}, "ground_state": {"method": "r²SCAN", "program": "dft", "energy_above_hull_meV_per_atom": 77, "magnetic_order": "antiferromagnetic"}, "notes_on_the_results": {"notes": ["The free electrons' plasma energy is 2.64 eV (2.1 along a, 2.8 along b and 2.9 along c). The plasmon is given for light polarised along c, where the crystal conducts best. That polarisation's ε₁ first rises through zero at 0.34 eV, but with an ε₂ of 50 that is too damped to count as a plasmon. The lowest zero that is sharp, or has little loss, is the plasmon at 15.24 eV.", "Up to 8 eV, the mean ε₂ of the transitions between bands has local peaks of 41 at 0.8 eV and 40 at 1.9 eV. For light polarised along c, the ε₂ of the transitions between bands is already over 1 at 0.3 eV, the lowest energy that is looked at, so no onset is given. A clear window, in which it stays under 1 just above the plasmon, is looked for only where the plasmon lies under 5 eV.", "At 633 nm, depending on the polarisation, it reflects 58% along a, 61% along b and 62% along c, a contrast of 4 points.", "The absorption of a small sphere of it in water has no strong, clear peak between 0.5 and 5 eV, but rises to 31 μm² per μm³ by 5 eV. The sphere's plasmon needs ε₁ near −3.5 and a small ε₂.", "From 2.96 eV to 3.25 eV, ε₁ is negative for one polarisation and positive for another, and that is the widest of several such stretches. But to count as hyperbolic it has to be larger in size than ε₂ in both, and no such range is 0.05 eV wide. Within that stretch it comes nearest at 3.09 eV, where ε is 2.9 + 36i along a, −2.4 + 30i along b and −0.55 + 35i along c.", "The remaining notes are on the crystal's structure and ground state.", "The crystal lies 77 meV per atom above another structure of this formula, a measured one (COD 1536084) in space group P4_2/mnm."]}, "run_times": {"this_property": ["r²SCAN single point with independent-particle optics (8 atoms, 768 k-points, 103 bands, k·p interpolation between the k-points, spin-polarised): 1.7 min on 16 vCPUs (AMD EPYC)."]}}